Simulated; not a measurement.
{"step": "SiHF* → SiF* + H*", "face": "tetragonal MoSi₂(112)", "about": "Part of a network of reactions for the thermal atomic layer deposition of MoSi2 on itself. The slab was cut from the crystal at rev-vdW-DF2's lattice (a = 3.215, c = 7.867 Å), and is 8.3 Å thick, with its lowest 57% of atoms held and Si outermost. In rev-vdW-DF2 it had the lowest surface energy of 19 endings of 9 low-index faces that aren't polar, each in its smallest cell, at chemical potentials midway between those of the film's equilibria with its two neighbouring solids. In rev-vdW-DF2's tests of this slab with Cl, CO and an adatom, a finer k-mesh than the energies' moved an energy of adsorption by up to 0.02 eV (1.8%), a wider cell (where the site was the same) by 0.03 eV (2.3%), and more held layers by 0.09 eV (7.4%), where the percentages are of those energies' mean size. Its outer atoms shift off their symmetric places, in patterns that lie within 0.02 eV a cell of one another. The film is taken to be this form of the crystal, though it may grow in another, or be amorphous.", "method": "Plane-wave PAW DFT in our DFT code. rev-vdW-DF2 made the structures and vibrations, from starts that learned potentials proposed, and r²SCAN+rVV10, optB88-vdW and RPBE are single points on those structures. optB88-vdW is close kin to rev-vdW-DF2, so their agreement shows little, and RPBE has no dispersion, so it binds large fragments too weakly. A star marks what is adsorbed. Each fragment is alone in its cell on a clean face, where a film that grows is crowded and rough. Energies are electronic, with no zero-point energy unless they say so. The slab is Mo24Si60, with its lowest 48 atoms held, in a cell of 1.24 nm² by 25 Å, with a dipole correction. Its k-mesh is 2×2 shifted for structures and 3×3 for energies, which are extrapolated from a Gaussian smearing of 0.2 eV. Each energy had a search for lower electronic states. rev-vdW-DF2's also tested for a magnet, and the other methods have spin only where it found one. Wavenumbers are with the slab held still, so by the reduced mass the stretch of a bond to one of its atoms is too low, by up to about half where that atom is much the lighter. Reactants and products are each at their lowest found, and apart, from runs that aren't among those timed here. Atoms count as bonded within 1.22 times the sum of their covalent radii plus 0.1 Å, and hollows of different stacking aren't told apart.", "search": "The learned potential PET-MAD began 18 scans and 40 guesses with the bonds half made, and refined the lowest, which it also tried at 24 other places. DFT tried 2 of the lowest paths, and a lower one may exist. Moves between sites and conformers are taken to be faster than the step. One calculator jumped between all these structures, which is the likely cause of any warning on its trajectory's energy.", "known_errors": ["Against 15 barriers of small molecules on Ru, Rh, Ir and NiAl, derived from measurements (three are those of functionals that match molecular beams, one of them RPBE), the mean absolute error was 0.41 eV (46% of the mean size) in rev-vdW-DF2, 0.50 (55%) in r²SCAN+rVV10, 0.35 (39%) in optB88-vdW and 0.16 (18%) in RPBE. On average rev-vdW-DF2 put the 7 from the gas 0.56 eV (77%) too low, the 5 splittings on the surface 0.29 eV (31%) too low and the 3 recombinations 0.28 eV (22%) too high. In rev-vdW-DF2, 29 differences between them of over 0.2 eV (0.87 on average) were 58% off, and 86% had the right sign. So rev-vdW-DF2 missed our pass mark (0.2 eV and 25%, with differences under 50% off and 85% right in sign). RPBE met it. Trends between faces are barely tested. No measured case had a halogen, a precursor or a large ligand, or was on Mo or a silicide.", "A random 162 steps were searched again on PET-MAD alone, about three times as hard and from another seed. In rev-vdW-DF2 its top was over 0.1 eV lower (about 14% of a typical barrier) in 24, and that much higher in 11. Only 10 of the lower ones were converged saddles that lead to the products, and those were at most 0.5 eV lower.", "As a test of the program alone, VASP made r²SCAN+rVV10 single points on the same structures for 1099 steps of smaller fragments without spin. Its barriers differed from our DFT code's by a mean 0.004 eV (0.6% of their mean size), and by at most 0.03."], "outcome": "The top is a saddle that was converged on DFT's forces, with a negative curvature along its mode. DFT relaxations from its two sides gave the structures before and after it. Those could stop at 0.05 eV/Å, so either may be a shelf and no true minimum.", "top_above_the_reactants_eV": {"rev-vdW-DF2": 0.64, "r²SCAN+rVV10": 0.66, "optB88-vdW": 0.72, "RPBE": 0.7, "range": "0.08 eV, 12% of their mean size (0.08 eV without RPBE)"}, "reaction_energy_eV": {"rev-vdW-DF2": -0.11, "r²SCAN+rVV10": -0.15, "optB88-vdW": -0.03, "RPBE": -0.17, "range": "0.14 eV, 122% of their mean size (0.12 eV without RPBE)", "signs": "too near zero to tell"}, "rates": {"about": "By transition-state theory, at kT/h over the highest in free energy of the top and the two sides, with no tunnelling, diffusion or count of equivalent paths. Where two fragments meet, a constant is per site, and is to be multiplied by both coverages. The adsorbate's atoms vibrate harmonically on a rigid slab, with imaginary modes and those under 50 cm⁻¹ raised to that, which understates the entropy of what is loosely bound.", "°C": [200, 300, 400], "forward": {"rev-vdW-DF2_zero_point_change_to_the_top_eV": -0.04, "rev-vdW-DF2_prefactor_over_the_top_at_300_°C_per_s": "2.2e+12", "log10_rate_constant_per_s": {"rev-vdW-DF2": [5.9, 7.0, 7.8], "r²SCAN+rVV10": [5.7, 6.9, 7.7], "optB88-vdW": [5.1, 6.3, 7.3], "RPBE": [5.3, 6.5, 7.4], "range": [0.8, 0.7, 0.5], "range_without_RPBE": [0.8, 0.7, 0.5]}}, "backward": {"rev-vdW-DF2_zero_point_change_to_the_top_eV": -0.02, "rev-vdW-DF2_prefactor_over_the_top_at_300_°C_per_s": "3.3e+12", "log10_rate_constant_per_s": {"rev-vdW-DF2": [4.6, 6.0, 7.0], "r²SCAN+rVV10": [4.1, 5.6, 6.6], "optB88-vdW": [4.6, 6.0, 7.0], "RPBE": [3.4, 5.0, 6.1], "range": [1.2, 1.0, 0.9], "range_without_RPBE": [0.5, 0.4, 0.4]}}}, "in_rev-vdW-DF2": {"apart": {"SiHF*": "Si to 1 Mo and 1 Si", "SiF*": "Si to 1 Mo and 4 Si", "H*": "H to 1 Si"}, "along_the_path": {"before": {"eV_against_the_top_on_the_structures_mesh": -0.02, "parting_Si2–H3_Å": 1.52, "bonded": "Si to 1 Mo and 3 Si"}, "top": {"eV_against_the_top_on_the_structures_mesh": 0.0, "parting_Si2–H3_Å": 1.57, "bonded": "Si to 1 Mo and 4 Si"}, "after": {"eV_against_the_top_on_the_structures_mesh": -0.85, "parting_Si2–H3_Å": 3.07, "bonded": "Si to 2 Mo and 4 Si; H to 1 Si"}}, "at_the_top": {"bonds_to_the_slab_Å": {"Si2–Si(s)": [2.5, 2.52, 2.62, 2.93], "Si2–Mo(s)": [2.64]}, "own_bonds_Å": {"F1–Si2": 1.63, "Si2–H3": 1.57}, "bader_charge_e": -0.22, "bader_charges_e": {"F1": -0.87, "Si2": 1.27, "H3": -0.62}, "work_function_eV": {"clean": 4.58, "with_it": 4.68}, "d_band_centre_of_the_bonded_atoms_when_clean_eV": -0.28, "largest_move_of_a_slab_atom_Å": 0.98, "wavenumbers_cm-1": "76i 104 168 192 248 590 716 783 1722", "structure_Å": "F1 0.00 0.00 1.90; Si2 -1.09 0.15 0.70; H3 -2.38 0.25 1.58; Si(s) -0.30 -0.33 -1.75; Mo(s) -1.10 2.08 -1.11; Si(s) 1.33 1.29 -0.49; Si(s) -2.01 -1.91 -0.43; Si(s) -3.23 1.10 -0.20"}}, "doubts": ["Some of these results are doubtful; see the notes after them."], "notes_on_the_results": {"doubts": ["SiF* moves distant atoms of the slab by up to 0.43 Å, so its energy may include a change of the face itself.", "The top moves distant atoms of the slab by up to 0.52 Å, so its energy may include a change of the face itself."]}, "run_times": ["a search for a fragment's poses with the learned potential PET-MAD (87 atoms): 109 s on 16 vCPUs (AMD EPYC).", "a search for a step's saddles with the learned potential PET-MAD (87 atoms): 732 s on 16 vCPUs (AMD EPYC).", "rev-vdW-DF2 search for a saddle and its ends in our DFT code, with the learned potential PET-MAD choosing the steps (87 atoms): 547 s on 16 vCPUs (AMD EPYC).", "rev-vdW-DF2 relaxation of a slab in our DFT code (84 atoms): 23 s on 16 vCPUs (AMD EPYC).", "rev-vdW-DF2 single point on a slab in our DFT code, with a search for lower electronic states, 3 runs (84 to 87 atoms): 16 to 186 s each on 16 vCPUs (AMD EPYC).", "r²SCAN+rVV10 single point on a slab in our DFT code, with a search for lower electronic states, 2 runs (84 to 87 atoms): 85 to 92 s each on 16 vCPUs (AMD EPYC).", "optB88-vdW single point on a slab in our DFT code, with a search for lower electronic states, 2 runs (84 to 87 atoms): 29 to 30 s each on 16 vCPUs (AMD EPYC).", "RPBE single point on a slab in our DFT code, with a search for lower electronic states, 2 runs (84 to 87 atoms): 27 to 41 s each on 16 vCPUs (AMD EPYC).", "rev-vdW-DF2 force constants of an adsorbate by finite differences in our DFT code (87 atoms): 166 s on 16 vCPUs (AMD EPYC)."]}